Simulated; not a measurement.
{"formula": "NiIrO4", "space_group": "P2/c", "property": "electric field gradients and quadrupole couplings", "method": {"name": "r²SCAN+U (U = 2.4 eV on Ni)", "program": "our DFT code", "known_error": "These runs use our DFT code's usual PAW data, as the ground state did."}, "notes": ["The gradients are for atoms at rest. Vzz is the tensor's principal value of largest size. A coupling is the size of eQVzz/h, for the isotope's tabulated quadrupole moment Q (Stone, IAEA, INDC(NDS)-0833, 2021). A site's number counts its element's sites in the structure's order.", "Spin–orbit coupling is left out, which can move the gradients at and beside Ir. In our tests it moved some heavy elements' by next to nothing, and Bi's in Bi₂Se₃ by over half.", "The gradients are those of the magnetic state, whose order, uneven filling of the orbitals or slight distortion can give a site a gradient or an asymmetry that the structure's symmetry forbids. Where it makes a site's atoms differ, the largest is given. An NQR line leaves out the hyperfine field of that order, which would split it.", "The gradient at Ir depends on how its open d shell is filled, which spin–orbit coupling, left out here, can change. In our tests on four salts of Fe with nearly degenerate d orbitals, the splittings were mostly 1.6 to 3 times too large.", "The remaining notes are on the crystal's structure and ground state.", "The ground state's two gaps alone don't show whether spin–orbit coupling has inverted the bands.", "The magnetic orders were compared without spin–orbit coupling, which is strong on Ir, and can change which is lowest.", "r²SCAN+U can choose the wrong magnetic order, or give one to a crystal that really has none."], "caution": "Some of these results are doubtful; see the notes after them.", "values": {"sites": {"Ni": {"Vzz_1e21_V_per_m2": -0.53, "asymmetry": 0.29, "isotope": "61Ni", "quadrupole_coupling_size_MHz": 2.06, "highest_NQR_line_MHz": 1.05}, "Ir": {"Vzz_1e21_V_per_m2": 4.84, "asymmetry": 0.72, "Vzz_axis": "at 61° to its shortest bond (to O)", "isotope": "191Ir", "quadrupole_coupling_size_MHz": 95.5, "highest_NQR_line_MHz": 51.7}, "O1": {"Vzz_1e21_V_per_m2": 6.47, "asymmetry": 0.98, "isotope": "17O", "quadrupole_coupling_size_MHz": 4.01, "highest_NQR_line_MHz": 1.06}, "O2": {"Vzz_1e21_V_per_m2": -9.32, "asymmetry": 0.39, "isotope": "17O", "quadrupole_coupling_size_MHz": 5.77, "highest_NQR_line_MHz": 1.68}}}, "structure": {"cell": {"a": 4.424, "b": 5.559, "c": 5.026, "beta": 91.23}, "sites": [["Ni", "2e", 0, 0.1499, 0.25], ["Ir", "2f", 0.5, 0.6599, 0.25], ["O", "4g", 0.2407, 0.1172, 0.5914], ["O", "4g", 0.2712, 0.3916, 0.0707]], "relaxed_in": "r²SCAN+U (U = 2.4 eV on Ni)", "starting_structure": "a calculated one from the Open Quantum Materials Database"}, "ground_state": {"method": "r²SCAN+U", "program": "our DFT code", "energy_above_hull_meV_per_atom": 39, "magnetic_order": "antiferromagnetic"}, "notes_on_the_results": {"notes": ["By Löwdin's projections in our DFT code, Ir's d orbitals hold 6.63 electrons, and dxy + dx²−y² − (dxz + dyz)/2 − dz² is −0.02, with z along the axis of Vzz. These counts move charge from anions to cations, so they compare only between sites with like neighbours, and to about 0.03 electron. A positive imbalance makes Vzz more positive, but uneven p orbitals, which aren't counted, often outweigh it.", "The gradient at Ir is less sure than the known error says.", "The gradient at Ni is less sure than the known error says. In our repeats of gradients over 0.3 × 10²¹ V/m² that passed our other checks, our DFT code's and VASP's sizes differed by over a quarter at 17 of 48 sites of Ni, against 4% of the sites of most other elements.", "Where the asymmetry is near 1, Vzz's sign and axis say little.", "The remaining notes are on the crystal's structure and ground state.", "The crystal's relaxation began in space group P-1 with 12 atoms in the primitive cell, and ended within 0.03 Å of the higher symmetry of space group P2/c.", "The crystal lies 39 meV per atom above another structure of this formula, one from OQMD in space group Cmmm.", "The electrons with a U may settle in several states, and this is the lowest that a search found in this cell.", "The crystal has moments on Ir, which has no U, and in our tests on such compounds so narrow a gap in r²SCAN+U was typically a seventh of HSE06's."]}, "run_times": {"this_property": ["Our DFT code, r²SCAN+U single point with electric field gradients (24 atoms, 160 k-points, spin-polarised): 27 s on 16 vCPUs (Intel Xeon).", "Our DFT code, r²SCAN+U single point (24 atoms, 160 k-points, spin-polarised): 37 s on 16 vCPUs (AMD EPYC).", "Together these used 17 vCPU-minutes."]}}